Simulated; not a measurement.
{"formula": "CaAg2SnS4", "space_group": "I-42m", "property": "dielectric response", "method": {"name": "r²SCAN perturbation theory for the field, and r²SCAN+rVV10 finite displacements for the vibrations, at 0 K", "program": "dft", "known_error": "In our tests against measurements, in r²SCAN, electronic permittivities over 5, in transition metals' compounds, were typically 16% too high (12 crystals), and static ones under 20 in those compounds were 13% off (10, mostly measured at room temperature)."}, "notes": ["In our tests on crystals that have gaps under 1.5 eV and no Pb or Bi, the electronic permittivity was up to 40% off.", "The indices and the reflectance, at normal incidence, hold well below the gap and above the vibrations, and the polarisability is by Clausius and Mossotti's relation. A single permittivity is a mean over directions, and the single index and the reflectance follow from the mean electronic permittivity. The principal indices are listed lowest first, and the birefringence is their spread.", "Tensors have x along a and y in the plane of a and b, and a Born tensor is that of the atom at its site's listed position, with a row for each direction of the field.", "The listed frequencies are harmonic, at Γ and transverse, with each degenerate set given once. Stability away from Γ wasn't calculated.", "The static permittivity is for a cell that keeps its shape, so it leaves out any part from a piezoelectric strain.", "The values leave out spin–orbit coupling.", "The remaining notes are on the crystal's structure and ground state.", "r²SCAN+rVV10 puts Cu's and Ag's filled d levels too high, so such a compound's gap is typically 0.6 to 1.1 eV too narrow, and can close."], "caution": "Some of these results are doubtful; see the notes after them.", "values": {"static_permittivity": 8.56, "electronic_permittivity": 5.69, "ionic_permittivity": 2.86, "refractive_index": 2.39, "principal_refractive_indices": [2.383, 2.383, 2.391], "birefringence": 0.009, "reflectance_below_the_gap": 0.168, "electronic_polarisability_Å3_per_formula_unit": 29.3, "static_permittivity_tensor": [[8.58, 0, 0], [0, 8.58, 0], [0, 0, 8.5]], "electronic_permittivity_tensor": [[5.68, 0, 0], [0, 5.68, 0], [0, 0, 5.72]], "born_charges_e": [{"site": "Ag", "mean": 0.99, "tensor": [[1.05, -0.03, 0], [0.03, 1.05, 0], [0, 0, 0.86]]}, {"site": "Ca", "mean": 2.4, "tensor": [[2.66, 0, 0], [0, 2.66, 0], [0, 0, 1.88]]}, {"site": "Sn", "mean": 3.16, "tensor": [[3.01, 0, 0], [0, 3.01, 0], [0, 0, 3.46]]}, {"site": "S", "mean": -1.88, "tensor": [[-1.94, -0.52, 0.07], [-0.52, -1.94, 0.07], [0.45, 0.45, -1.77]]}], "infrared_active_frequencies_cm-1": [33, 63, 82, 100, 152, 223, 236, 243, 341, 352], "permittivity_that_each_adds": [0.0, 0.05, 0.01, 0.19, 0.02, 1.08, 0.56, 0.36, 0.16, 0.41], "other_optical_frequencies_cm-1": [31, 220, 241, 254, 340], "highest_polar_longitudinal_frequency_cm-1": 376}, "structure": {"cell": {"a": 6.18, "c": 10.523}, "sites": [["Ag", "4d", 0, 0.5, 0.25], ["Ca", "2a", 0, 0, 0], ["Sn", "2b", 0, 0, 0.5], ["S", "8i", 0.2267, 0.2267, 0.3711]], "relaxed_in": "r²SCAN+rVV10", "starting_structure": "a calculated one, made by putting other elements into a structure from the Materials Project or the Crystallography Open Database and relaxing it with the learned potential PET-OMat"}, "ground_state": {"method": "r²SCAN+rVV10", "program": "dft", "energy_above_hull_meV_per_atom": 80, "magnetic_order": "none"}, "notes_on_the_results": {"notes": ["The least direct gap is only 1.43 eV in r²SCAN+rVV10, whose gaps are usually too narrow, so the electronic permittivity and the figures that grow with it may be too large. In our tests r²SCAN's ε∞ was 7% above measurement in GaAs, but 29% in Cu₂O, whose band edge has d states.", "Of the 2.86 that the ions add to the mean permittivity, 1.08 comes from the vibration at 223 cm⁻¹ (kinetic energy 81% S and 13% Ag), 0.56 from that at 236 cm⁻¹ (59% S, 28% Ca and 13% Sn) and 0.41 from that at 352 cm⁻¹ (81% S and 18% Sn). The lowest vibration that adds 0.1 or more is at 100 cm⁻¹ (48% Ag, 37% Sn and 14% S), and adds 0.19. The polar vibrations' mean frequency, weighted by what each adds and taken over inverse squares, is 211 cm⁻¹. That leaves out those under 100 cm⁻¹, which together add only 0.07.", "The lowest optical vibration's kinetic energy is 95% Ag, and the highest one's 81% S and 18% Sn."]}, "run_times": {"this_property": ["r²SCAN+rVV10 finite-difference Γ-point phonons with their ground state (8 atoms, 5×5×5 k-mesh): 70 s on 16 vCPUs (Intel Xeon).", "r²SCAN DFPT permittivity and Born charges with their ground state (8 atoms, 5×5×5 k-mesh, further k-points of its own for the field's response): 24 s on 16 vCPUs (Intel Xeon).", "Together these used 25 vCPU-minutes."]}}